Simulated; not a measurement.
{"formula": "RbPu3O9", "space_group": "P-1", "property": "Bader charges", "method": {"name": "r²SCAN+U (U = 1 eV on Pu), with Bader's analysis of the density", "program": "our DFT code", "known_error": "In our tests on over 100 crystals, our DFT code's and VASP's mean charges of an element differed by 0.01 e in the median, and by about 0.3 e at most, in perchlorates, where our DFT code's match a calculation with all the electrons."}, "notes": ["Sites are numbered by element in the order of the structure's list, and are given only where an element's atoms differ by 0.05 e or more.", "A Bader charge is not an oxidation state: in a salt it's usually smaller, and in an alloy it also counts how the atoms share the space.", "Our own script averages the atoms' charges, and gives any maximum of the density on a bond between two like atoms of a non-metal or metalloid to those atoms.", "Electrons between the atoms, as in an electride, count as an atom's unless the density has a maximum there.", "The values leave out spin–orbit coupling.", "The remaining notes are on the crystal's structure and ground state.", "r²SCAN+U can choose the wrong magnetic order, or give one to a crystal that really has none.", "With a U, an order of the f orbitals can distort a crystal far more than it really does."], "caution": "The crystal's structure or ground state is in some doubt; see the notes after the results.", "values": {"mean_charges_e": {"Rb": 0.93, "Pu": 2.7, "O": -1.0}, "charges_of_unlike_sites_e": {"Pu1": 2.76, "Pu2": 2.67, "Pu3": 2.68, "O1": -1.04, "O2": -1.03, "O3": -1.02, "O4": -0.96, "O5": -1.01, "O6": -1.01}, "mean_basin_volumes_Å3": {"Rb": 32.4, "Pu": 14.8, "O": 17.2}}, "structure": {"cell": {"a": 4.165, "b": 7.985, "c": 8.022, "alpha": 60.27, "beta": 89.28, "gamma": 89.45}, "sites": [["Rb", "1a", 0, 0, 0], ["Pu", "1e", 0.5, 0.5, 0], ["Pu", "1f", 0.5, 0, 0.5], ["Pu", "1h", 0.5, 0.5, 0.5], ["O", "1b", 0, 0, 0.5], ["O", "1c", 0, 0.5, 0], ["O", "1g", 0, 0.5, 0.5], ["O", "2i", 0.4874, 0.7637, 0.8263], ["O", "2i", 0.4954, 0.8252, 0.4034], ["O", "2i", 0.4968, 0.5875, 0.2287]], "relaxed_in": "r²SCAN+U (U = 1 eV on Pu)", "starting_structure": "a calculated one from the Alexandria database"}, "ground_state": {"method": "r²SCAN+U", "program": "our DFT code", "energy_above_hull_meV_per_atom": 164, "magnetic_order": "ferromagnetic", "kind_of_order_is_decided_in_this_method": false}, "notes_on_the_results": {"notes": ["The remaining notes are on the crystal's structure and ground state.", "The crystal's relaxation began in space group P6/mmm with 13 atoms in the primitive cell, and didn't keep that symmetry.", "The ground state's moments on plutonium are the spins alone, without the orbital moments that spin–orbit coupling brings. The real moments on plutonium, and their order, may be quite different, or they may vanish.", "The magnetic order is undecided, since the lowest states are too close to rank with confidence.", "The crystal comes out as a metal with its U, which suits insulators: a U favours moments, and an order of charges or orbitals that would open a gap can be missed."]}, "run_times": {"this_property": ["Our DFT code, r²SCAN+U single point with Bader charges (13 atoms, 420 k-points, spin-polarised): 2.6 min on 16 vCPUs (AMD EPYC)."]}}